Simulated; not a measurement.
{"formula": "Na6HgBr6Cl2", "space_group": "Fm-3m", "property": "relaxed structure and formation energy", "method": {"name": "r²SCAN+rVV10", "program": "dft"}, "notes": ["A learned potential took the relaxation's first steps, and DFT finished it. No distortion of lower symmetry was looked for, except any that an order of spins or orbitals brings, so the crystal may be unstable against one.", "The values with spin–orbit coupling rest on a further run, with no atom moved. All the others leave it out.", "The hull is built from a list of measured and predicted phases of these elements, in the same method. Most of those were relaxed by a learned potential and then loosely by DFT, which in a few left the potential's cell as it was.", "The formation energy is relative to bcc Na, solid Hg, solid Br₂ and Cl₂ molecules.", "Our list of phases has no other structure of this formula, so none was compared.", "The gap of a halide in r²SCAN+rVV10 is typically 25 to 35% too narrow, by our tests."], "structure": {"cell": {"a": 11.578}, "sites": [["Na", "24d", 0, 0.25, 0.25], ["Hg", "4a", 0, 0, 0], ["Br", "24e", 0.2447, 0, 0], ["Cl", "8c", 0.25, 0.25, 0.25]], "relaxed_in": "r²SCAN+rVV10", "before_relaxation": {"source": "a calculated one, made by putting other elements into a structure from the Materials Project or the Crystallography Open Database and relaxing it with the learned potential PET-OMat", "space_group": "Fm-3m", "cell": {"a": 11.849}, "sites": [["Na", "24d", 0, 0.25, 0.25], ["Hg", "4a", 0, 0, 0], ["Br", "24e", 0.2421, 0, 0], ["Cl", "8c", 0.25, 0.25, 0.25]]}}, "values": {"formation_energy_eV_per_atom": -1.626, "energy_above_hull_meV_per_atom": 15, "cohesive_energy_eV_per_atom": 2.9, "band_gap_eV": 2.38, "gap_is_direct": true, "least_direct_gap_eV": 2.38, "density_g_per_cm3": 3.8, "volume_Å3_per_atom": 25.87, "magnetic_order": "none", "formation_energy_with_spin_orbit_eV_per_atom": -1.623, "band_gap_with_spin_orbit_eV": 2.34, "least_direct_gap_with_spin_orbit_eV": 2.34, "dimensions_of_bonding": 3, "is_polar": false, "nearest_neighbours_Å": {"Hg–Br": 2.83, "Na–Cl": 2.89}, "neighbours": {"Na": "2 Cl at 2.89 Å and 4 Br at 2.90 Å [NaCl₂Br₄ octahedron]", "Hg": "6 Br at 2.83 Å [HgBr₆ octahedron]", "Br": "1 Hg at 2.83 Å and 4 Na at 2.90 Å", "Cl": "6 Na at 2.89 Å"}, "lowest_mixture_of_other_formulas": [{"formula": "NaBr", "space_group": "Fm-3m", "share_of_atoms": 0.533, "formation_energy_eV_per_atom": -1.8, "structure_is_from": "the Materials Project"}, {"formula": "NaCl", "space_group": "Fm-3m", "share_of_atoms": 0.267, "formation_energy_eV_per_atom": -2.147, "structure_is_from": "the Materials Project"}, {"formula": "HgBr2", "space_group": "Cmc2_1", "share_of_atoms": 0.2, "formation_energy_eV_per_atom": -0.542, "structure_is_from": "the Materials Project"}], "energy_above_that_mixture_meV_per_atom": 15}, "notes_on_the_results": {"notes": ["Through its 4 Br and 2 Cl, Na shares edges with 8 Na and 2 Hg, and corners with 6 Na (Na–Cl/Br–Na 178 to 180°). Through its 6 Br, Hg shares edges with 12 Na.", "No moments survive from a start with parallel spins.", "The band gap is direct, at Γ."], "on_the_method": {"known_error": "On compounds with a large volume per atom in our tests, it missed measured formation enthalpies by 0.06 eV per atom and volumes by 1.7% on average. Its competing phases and elements may have used any of our builds. Put on one zero, their energies agreed within 0.13 meV per atom in nine of ten, but about one magnetic run in fifty ended in another state."}}, "run_times": {"relaxation_and_ground_state": ["The learned potential PET-MAD, first guess at the structure, which DFT may not use (15 atoms): 12 s on 4 vCPUs (AMD EPYC).", "r²SCAN+rVV10 single point, 3 runs (15 atoms): from 8 s (16 k-points) to 15 s (5×5×5 k-mesh) on 4 vCPUs (Intel Xeon), summing to 36 s.", "r²SCAN+rVV10 relaxation (15 atoms, 3×3×3 k-mesh, 5 steps): 13 s on 4 vCPUs (Intel Xeon).", "r²SCAN+rVV10 single point with band energies, 2 runs (15 atoms, 3×3×3 k-mesh): 11 s (bands at 2 k-points) and 19 s (bands at 22 k-points) on 4 vCPUs (Intel Xeon).", "r²SCAN+rVV10+SOC single point with band energies (15 atoms, 16 k-points, bands at 8 k-points): 17 s on 16 vCPUs (Intel Xeon).", "Together these used 11 vCPU-minutes."]}}